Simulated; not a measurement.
{"material": "amorphous Sb₁₉S₇₆Se₅", "family": "infrared chalcogenide glasses", "design": {"base": "S", "second": "Sb", "second_percent": 19, "third": "Se", "third_percent": 5, "fourth": null, "fourth_percent": 0}, "nominal_atomic_percent": {"S": 76.0, "Sb": 19.0, "Se": 5.0}, "method": "A learned potential (a NEP) made 4 melts of about 100 atoms at 1400 K. The DFT code then cooled them on r²SCAN+rVV10's own forces, from 1200 to 300 K at 14 K/ps under 0.3 GPa, at Γ, with large-core PAW datasets, a cutoff of 300 eV, a smearing of 0.15 eV, steps of 7 fs and a loose convergence of the electrons. It then relaxed the atoms and the volume at 0 K, with its usual datasets. The load was chosen to bring six trial glasses near their measured densities when a learned potential cooled them. So fast a quench leaves more disorder than a real glass has, and the composition may really crystallise or unmix. The DFT code calculated the cells in r²SCAN+rVV10 at Γ, without spin. A cell counts as relaxed if no force is over 0.15 eV/Å. A learned potential proposes how the ions follow a strain or a field, and directions in which it slides are pinned. That can leave one cell's modulus a fifth too high. The moduli are Voigt's averages, an upper bound. Neighbours are counted within 0.4 Å of the sum of their covalent radii but not across four-membered rings, and their means are over the atoms. The mean bond length averages each kind of bond's median. The formation energy is from the elements' crystals, in the same build and at the same cutoff but on their own k-meshes, with no correction. The electrons' responses are plain r²SCAN's. ε∞ and the Born charges are by perturbation theory, on a shifted 2×2×2 mesh. The spectrum is the DFT code's, of independent electrons on a 2×2×2 mesh, with the empty bands raised by HSE06's shift. Tauc's line is fitted where α is 100,000 to 400,000 per cm. The index is at 1550 nm, from that spectrum alone. The index leaves out the defects' absorption, below the Tauc gap or under 0.25 eV in r²SCAN. From that cut up to the foot of the range of Tauc's fit, or to 0.2 eV above the cut if that is higher, ε₂ is capped by a curve of Tauc's form, (1 − cut/E)², which is scaled to meet the spectrum there, so that ε₂ falls to zero with no step. That shape is a choice. The index's standard error holds the cut and the cap still. A nearly gapless cell's index can be a fifth from the others'. In plain r²SCAN the mean gap of the cells is 1.54 eV at Γ, but 1.49 eV on the spectrum's mesh, so a gap at Γ can overstate a cell's band gap.", "check_against_measurements": "None of these values has been checked against measurements.", "density_g_per_cm3": {"mean": 3.043, "standard_error": 0.014, "cells": 4}, "youngs_modulus_gpa": null, "refractive_index": {"mean": 2.356, "standard_error": 0.011, "cells": 4}, "static_dielectric_constant": {"mean": 7.975, "standard_error": 0.113, "cells": 4}, "tauc_gap_ev": {"mean": 2.06, "standard_error": 0.064, "cells": 4}, "mean_coordination": {"mean": 2.195, "standard_error": 0.004, "cells": 4}, "mean_bond_length_angstrom": {"mean": 2.294, "standard_error": 0.003, "cells": 4}, "formation_energy_ev_per_atom": {"mean": -0.048, "standard_error": 0.003, "cells": 4}, "reuss_lower_bound_on_youngs_modulus_gpa": null, "neighbours": {"S": {"S": {"number": 1.204, "median_distance_angstrom": 2.061}, "Sb": {"number": 0.72, "median_distance_angstrom": 2.482}, "Se": {"number": 0.079, "median_distance_angstrom": 2.222}}, "Sb": {"S": {"number": 2.882, "median_distance_angstrom": 2.482}, "Se": {"number": 0.132, "median_distance_angstrom": 2.606}}, "Se": {"S": {"number": 1.2, "median_distance_angstrom": 2.222}, "Sb": {"number": 0.5, "median_distance_angstrom": 2.606}, "Se": {"number": 0.3, "median_distance_angstrom": 2.358}}}, "spectrum": {"note": "Near and below the gap it includes the defect states that so fast a quench leaves. There one cell's transition can dominate, and so coarse a mesh can exaggerate it.", "photon_energy_ev": [1.1, 1.6, 2.1, 2.6, 3.1, 3.6, 4.1, 4.6, 5.1], "epsilon_2": [0.0, 0.0, 0.141, 1.008, 3.3, 5.224, 6.47, 7.079, 7.079]}, "each_cells_hse06_gap_between_levels_at_gamma_ev": [2.167, 2.057, 1.983, 2.249], "hse06_shift_of_the_spectrum_ev": 0.606, "each_cells_refractive_index": [2.344, 2.364, 2.383, 2.334], "notes_on_the_results": {"why_null": "Values of youngs_modulus_gpa and reuss_lower_bound_on_youngs_modulus_gpa that aren't known to be sound are left out.", "remarks": ["HSE06's highest filled and lowest empty levels at Γ may be a defect's.", "HSE06's shift is how much further apart it puts the six levels on each side of the gap, on average, than r²SCAN does.", "Tauc's line is fitted to the cells' mean r²SCAN spectrum of independent electrons, raised by HSE06's shift, where α is 100,000 to 400,000 cm⁻¹.", "The cells that have a spectrum have a mean density of 3.043 g/cm³.", "The index depends on the place and the shape of its cut. With a linear ramp from 0.2 eV below the cut to 0.2 eV above it, in place of the cap, it would be 2.357."]}, "run_times": ["melt and quench on a learned NEP in LAMMPS, and an anneal on PET-MAD-S 1.6, of which only 4 hot melts are used here, 6 runs (97 to 103 atoms): 1,372 to 2,031 s each on 4 vCPUs (AMD EPYC).", "r²SCAN+rVV10 dynamics in the DFT code, for one of a quench's four stages, 16 runs (97 to 103 atoms): 267 to 390 s each on one H100.", "r²SCAN+rVV10 relaxation, 4 runs (97 to 103 atoms): 55 to 143 s each on 8 vCPUs (AMD EPYC).", "r²SCAN optical spectrum and HSE06 levels in the DFT code, 4 runs (97 to 103 atoms): 60 to 663 s each on 16 vCPUs (AMD EPYC, Intel Xeon).", "r²SCAN+rVV10 elastic constants in the DFT code, with the ions' moves proposed by the learned potential PET-MAD-S 1.6, 4 runs (97 to 103 atoms): 411 to 528 s each on 16 vCPUs (Intel Xeon).", "r²SCAN response to a field in the DFT code, 4 runs (97 to 103 atoms): 15 to 18 s each on one H100.", "r²SCAN+rVV10 force constants in the DFT code, along moves proposed by the learned potential PET-MAD-S 1.6, 4 runs (97 to 103 atoms): 122 to 186 s each on 16 vCPUs (AMD EPYC, Intel Xeon)."]}